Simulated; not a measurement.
{"formula": "NaF", "space_group": "Fm-3m", "property": "the elastic constants, and the bulk, shear and Young's moduli", "method": {"name": "small strains, starting from the crystal as relaxed in RPBE", "program": "our DFT code", "run_in": "RPBE", "as_run": ["Our DFT code strained the relaxed crystal, in RPBE."], "in_general": "The cell is strained slightly along each independent direction, its atoms are relaxed, and the elastic constants are read from the stresses, in the ground state's own method and magnetic order. The moduli are Hill's means for a dense polycrystal at 0 K. They say how a perfect crystal gives at first, and nothing of when it yields or breaks. Our DFT code, VASP or ABINIT gives the forces and stresses, and our own scripts fit the constants to them. Outside our DFT code they also relax the atoms, and they correct VASP's stress for its cutoff."}, "notes": ["Our DFT code strained the relaxed crystal, in RPBE."], "structure": {"cell": {"a": 4.819}, "sites": [["Na", "4a", 0, 0, 0], ["F", "4b", 0.5, 0.5, 0.5]], "relaxed_in": "RPBE", "starting_structure": "a measured one from the Crystallography Open Database"}, "values": {"bulk_modulus_in_GPa": 38, "shear_modulus_in_GPa": 26, "Young's_modulus_in_GPa": 63}, "notes_on_the_results": {"notes": ["Elastic constants in GPa (atoms relaxed under strains of about 1%): C₁₁ = 71.6, C₁₂ = 20.6, C₄₄ = 25.6.", "A polycrystal, by Hill's mean: bulk modulus 37.6 GPa, shear modulus 25.6 GPa, Young's modulus 62.6 GPa, Poisson's ratio 0.22."]}, "run_times": {"this_calculation": ["Our DFT code, RPBE relaxation in a fixed cell for the elastic constants, 2 runs (2 atoms, 9×9×9 k-mesh, 1 step): 1 s each on 4 vCPUs (Intel Xeon)."]}}